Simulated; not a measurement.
{"material": "amorphous Nb₄₀Ta₃₀Ti₃₀ oxide", "family": "optical oxide films and glasses", "design": {"base": "Ti", "second": "Nb", "second_percent": 40, "third": "Ta", "third_percent": 30, "fourth": null, "fourth_percent": 0}, "nominal_atomic_percent": {"Nb": 11.94, "O": 70.15, "Ta": 8.96, "Ti": 8.96}, "method": "One cell of this glass, which learned potentials quenched from the melt and DFT then relaxed. One cell's values scatter about the glass's. Springs kept the hot anions from pairing. So fast a quench leaves more disorder than a real glass has, and the composition may really crystallise or unmix. VASP then calculated the cells in r²SCAN+rVV10 at one k-point, without spin. A cell counts as relaxed if no force is over 0.15 eV/Å. A learned potential proposes how the ions follow a strain or a field, and directions in which it slides are pinned. That can leave one cell's modulus a fifth too high. The moduli are Voigt's averages, an upper bound. Neighbours are counted within 1.32 times the cation's usual distance to its three nearest anions, and their means are over the cations. The mean bond length averages each kind of bond's median. The formation energy is from the elements' crystals and molecules, whose runs had their own cutoff and k-meshes, with no correction. The electrons' responses are plain r²SCAN's. The spectrum is of independent electrons on a finer mesh, with the empty bands raised by HSE06's shift. Tauc's line is fitted where α is 30,000 to 200,000 per cm, and no gap is given where it ends well below the cells' lowest transitions. The index is at 633 nm, from ε∞ in a finite field, with that spectrum's dispersion.", "check_against_measurements": {"summary": "Against measurements on dense films and bulk glasses of oxides and oxynitrides, this method's mean error, and its root-mean-square error in a change, were: density 1% low and 5% (45 cases); Young's modulus 18% low and 21% (29 cases); index 1% high and 3% (34 cases); dielectric constant κ 3% low and 37% (76 cases); Tauc gap 13% low and 23% (31 cases, and 1 with no value). Over amorphous materials of all sorts, they were 1% high and 2% for 50 bond lengths, and 1% high and 13% for 53 coordination numbers. No formation energy or thermal conductivity was compared.", "properties": {"density": {"bar": "met", "least_change_taken_as_resolved": "12%"}, "Young's modulus": {"bar": "missed, with an error in a change of 21% (23% among films), against a bar of 11% and 64% for predicting no change", "least_change_taken_as_resolved": "26%"}, "refractive index": {"bar": "missed, with an error in a change of 4.1% among films, against a bar of 3.5% and 19% for predicting no change", "least_change_taken_as_resolved": "7%"}, "dielectric constant κ": {"bar": "missed, with an error in a change of 37% (45% among films), against a bar of 15% and 90% for predicting no change", "least_change_taken_as_resolved": "57%"}, "Tauc gap": {"bar": "missed, with an error in a change of 23%, against a bar of 9% and 39% for predicting no change", "least_change_taken_as_resolved": "26%"}, "mean bond length": {"bar": "missed, with an error in a change of 2.7% among films, against a bar of 2% and 22% for predicting no change", "least_change_taken_as_resolved": "4%"}, "mean coordination number": {"bar": "missed, with an error in a change of 13% (15% among films), against a bar of 10% and 69% for predicting no change", "least_change_taken_as_resolved": "17%"}}}, "atoms_in_the_cell": {"Nb": 11, "O": 68, "Ta": 9, "Ti": 9}, "density_g_per_cm3": 5.585, "youngs_modulus_gpa": 104.664, "mean_coordination": 5.69, "mean_bond_length_angstrom": 1.953, "formation_energy_ev_per_atom": -3.028, "static_dielectric_constant": 25.628, "refractive_index": 2.278, "tauc_gap_ev": 4.158, "bulk_modulus_gpa": 84.77, "shear_modulus_gpa": 40.435, "electronic_dielectric_constant": 4.917, "hse06_gap_between_levels_at_gamma_ev": 4.115, "failures": [], "structure_from_the_learned_potential": {"cubic_cell_side_angstrom": 10.74, "positions_angstrom": {"Nb": [[4.278, 3.097, 7.52], [5.941, 6.124, 0.893], [3.371, 9.999, 10.595], [2.844, 9.657, 5.196], [5.798, 8.441, 9.417], [9.827, 8.641, 4.7], [0.061, 7.139, 0.512], [2.478, 1.302, 2.722], [9.083, 7.143, 7.893], [0.84, 3.398, 10.573], [9.375, 1.134, 6.423]], "O": [[0.783, 7.974, 4.84], [4.236, 4.898, 0.55], [9.828, 7.019, 9.657], [2.699, 3.962, 9.563], [3.378, 8.298, 4.077], [10.509, 4.315, 9.345], [4.673, 6.826, 10.101], [4.213, 4.3, 3.281], [8.497, 8.319, 6.294], [5.86, 7.538, 2.26], [5.191, 9.457, 0.167], [5.927, 2.006, 7.233], [3.264, 1.454, 7.891], [10.17, 3.403, 1.097], [9.192, 2.228, 4.972], [3.809, 8.885, 8.982], [3.16, 8.157, 6.569], [4.729, 5.029, 7.777], [2.477, 9.526, 1.345], [1.81, 10.519, 3.841], [9.477, 5.923, 6.396], [2.403, 3.002, 1.325], [9.554, 6.021, 1.35], [1.701, 10.036, 9.341], [9.016, 3.256, 7.19], [5.159, 2.804, 9.342], [3.26, 6.578, 2.177], [3.538, 1.089, 10.591], [0.33, 1.507, 7.086], [6.637, 0.826, 0.015], [7.342, 4.275, 5.342], [1.772, 7.497, 10.065], [4.612, 3.528, 5.641], [6.724, 10.544, 2.893], [0.892, 7.716, 2.287], [7.823, 2.563, 2.001], [0.464, 4.097, 5.472], [7.972, 5.668, 8.417], [4.354, 10.709, 5.293], [9.265, 4.581, 3.572], [6.703, 5.248, 2.891], [6.199, 8.76, 4.959], [2.324, 2.502, 4.088], [1.603, 5.156, 3.403], [2.729, 6.448, 8.121], [7.821, 2.817, 9.547], [9.9, 9.653, 3.175], [1.805, 10.053, 6.888], [4.235, 0.828, 2.471], [5.551, 6.118, 5.142], [1.485, 5.396, 0.514], [7.684, 8.422, 8.5], [8.385, 0.752, 8.061], [8.445, 7.404, 3.893], [6.893, 7.403, 10.65], [9.991, 10.239, 5.733], [7.313, 0.06, 5.836], [6.122, 2.049, 3.948], [5.587, 7.766, 7.378], [0.942, 1.823, 9.69], [7.278, 4.895, 0.507], [6.089, 10.211, 8.38], [0.889, 0.798, 1.702], [5.264, 2.819, 1.32], [2.925, 5.896, 5.358], [2.521, 3.625, 6.895], [0.222, 7.906, 7.658], [10.433, 9.019, 0.548]], "Ta": [[9.326, 4.241, 5.466], [6.757, 1.351, 8.827], [6.393, 1.366, 1.781], [5.853, 3.913, 4.29], [1.948, 8.423, 8.127], [2.947, 5.884, 9.95], [4.254, 6.453, 6.623], [6.596, 7.213, 3.921], [8.675, 4.33, 1.845]], "Ti": [[0.581, 9.749, 1.948], [8.768, 4.078, 8.761], [4.047, 2.912, 0.028], [2.908, 4.774, 2.177], [6.072, 0.206, 4.529], [2.093, 6.998, 3.542], [2.213, 4.08, 5.186], [6.912, 9.16, 6.816], [1.63, 0.841, 8.168]]}}, "structure_relaxed_by_dft": {"cubic_cell_side_angstrom": 10.742, "positions_angstrom": {"Nb": [[4.277, 3.088, 7.517], [5.92, 6.126, 0.912], [3.359, 10.003, 10.601], [2.862, 9.653, 5.204], [5.798, 8.443, 9.434], [9.85, 8.631, 4.727], [0.067, 7.122, 0.513], [2.476, 1.287, 2.699], [9.091, 7.137, 7.9], [0.818, 3.395, 10.587], [9.369, 1.128, 6.427]], "O": [[0.819, 7.975, 4.839], [4.217, 4.894, 0.543], [9.852, 7.006, 9.648], [2.7, 3.959, 9.561], [3.405, 8.298, 4.07], [10.51, 4.317, 9.344], [4.68, 6.819, 10.104], [4.221, 4.332, 3.273], [8.493, 8.297, 6.31], [5.843, 7.548, 2.267], [5.186, 9.471, 0.174], [5.929, 2.003, 7.213], [3.278, 1.441, 7.89], [10.159, 3.383, 1.105], [9.186, 2.216, 4.963], [3.818, 8.89, 8.987], [3.188, 8.155, 6.564], [4.721, 5.018, 7.801], [2.457, 9.571, 1.369], [1.846, 10.536, 3.853], [9.508, 5.908, 6.407], [2.405, 3.009, 1.308], [9.557, 6.003, 1.336], [1.695, 10.038, 9.344], [9.03, 3.242, 7.187], [5.152, 2.789, 9.331], [3.255, 6.585, 2.143], [3.512, 1.089, 10.587], [0.337, 1.499, 7.076], [6.609, 0.837, 0.012], [7.353, 4.264, 5.357], [1.787, 7.501, 10.074], [4.593, 3.545, 5.637], [6.707, 10.557, 2.915], [0.901, 7.726, 2.269], [7.806, 2.563, 1.999], [0.478, 4.06, 5.436], [7.962, 5.677, 8.425], [4.363, 10.728, 5.299], [9.267, 4.591, 3.572], [6.716, 5.258, 2.898], [6.195, 8.777, 4.982], [2.353, 2.511, 4.051], [1.603, 5.177, 3.394], [2.735, 6.461, 8.114], [7.809, 2.833, 9.546], [9.903, 9.641, 3.194], [1.834, 10.056, 6.887], [4.254, 0.847, 2.428], [5.564, 6.115, 5.15], [1.469, 5.385, 0.502], [7.688, 8.434, 8.523], [8.392, 0.767, 8.075], [8.446, 7.415, 3.911], [6.887, 7.405, 10.67], [9.998, 10.216, 5.759], [7.351, 0.052, 5.848], [6.11, 2.065, 3.954], [5.603, 7.748, 7.399], [0.941, 1.823, 9.689], [7.251, 4.898, 0.514], [6.087, 10.217, 8.369], [0.865, 0.815, 1.713], [5.266, 2.845, 1.312], [2.937, 5.891, 5.356], [2.51, 3.613, 6.895], [0.228, 7.919, 7.646], [10.415, 9.012, 0.548]], "Ta": [[9.341, 4.231, 5.459], [6.748, 1.365, 8.83], [6.357, 1.363, 1.787], [5.86, 3.938, 4.298], [1.958, 8.425, 8.122], [2.951, 5.882, 9.942], [4.263, 6.445, 6.629], [6.594, 7.237, 3.932], [8.652, 4.322, 1.848]], "Ti": [[0.548, 9.756, 1.934], [8.771, 4.082, 8.749], [4.042, 2.916, 0.029], [2.898, 4.771, 2.176], [6.089, 0.229, 4.56], [2.109, 7.012, 3.53], [2.238, 4.069, 5.18], [6.919, 9.161, 6.844], [1.632, 0.845, 8.175]]}}, "run_times": ["melt and quench on the learned potential PET-MAD-S 1.6 (with VASP's single points, to correct its pressure), 6 runs (97 to 104 atoms): 5,485 to 7,950 s each on 4 vCPUs (AMD EPYC).", "r²SCAN+rVV10 relaxation in VASP, 6 runs (97 to 104 atoms): 527 to 4,444 s each on 16 vCPUs (AMD EPYC, Intel Xeon).", "r²SCAN response to a field in VASP, 4 runs (97 to 104 atoms): 2,332 to 4,126 s each on 16 vCPUs (AMD EPYC).", "r²SCAN+rVV10 force constants in VASP, 4 runs (97 to 104 atoms): 652 to 984 s each on 16 vCPUs (AMD EPYC, Intel Xeon).", "r²SCAN+rVV10 elastic constants in VASP, 6 runs (97 to 104 atoms): 1,069 to 1,908 s each on 16 vCPUs (AMD EPYC, Intel Xeon).", "HSE06 levels in VASP, 4 runs (97 to 104 atoms): 215 to 419 s each on 16 vCPUs (AMD EPYC, Intel Xeon).", "r²SCAN optical spectrum in VASP, 4 runs (97 to 104 atoms): 620 to 674 s each on 16 vCPUs (AMD EPYC, Intel Xeon).", "r²SCAN response to a field in VASP (again, by damped steps, as the Born charges had missed their sum rule) (104 atoms): 5,917 s on 16 vCPUs (AMD EPYC)."]}